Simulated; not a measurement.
{"formula": "NdAlO3", "space_group": "R-3c", "property": "relaxed structure and ground state", "method": {"name": "PBE", "program": "our DFT code", "in_general": "The crystal is relaxed with density functional theory in our DFT code, a plane-wave PAW code, using PBE, a GGA functional, with spin. DFT starts from a learned potential's guess (PET-MAD or PET-OMat) where that lies near the starting structure, and from the starting structure too where the guess goes far. A few collinear magnetic orders are tried wherever a moment survives, and the relaxation keeps the starting symmetry unless such an order lowers it. All this is at 0 K, for perfectly ordered crystals, without zero-point energy, spin–orbit coupling, a Hubbard U or long-range dispersion forces.", "caveats": ["Holding 4f in the core can leave false steps in formation energy against La and Lu, which keep it in the valence. We haven't measured them in PBE. A frozen 4f shell overstates the lanthanides' contraction. In our r²SCAN tests against measured cells, insulators' volumes were typically 2% too large with Pr or Nd and 1 to 2% too small with Dy to Tm, against 0.5% too large with Y, La or Lu.", "Our PAW files hold the 4f electrons of Nd in the core, as those of a trivalent ion, so its 4f moments and levels are left out unless a method treats that shell by name."]}, "notes": ["Nd is calculated as trivalent, with its 4f electrons held in the core, so their moment and levels are left out. Its PAW file is pslibrary's, regenerated by Quantum ESPRESSO 7.5's atomic code with an added f projector that was set by agreement with VASP.", "Holding 4f in the core can leave false steps in formation energy against La and Lu, which keep it in the valence. We haven't measured them in PBE. A frozen 4f shell overstates the lanthanides' contraction. In our r²SCAN tests against measured cells, insulators' volumes were typically 2% too large with Pr or Nd and 1 to 2% too small with Dy to Tm, against 0.5% too large with Y, La or Lu."], "values": {"volume_Å3_per_atom": 10.89, "density_g_per_cm3": 6.69, "formation_energy_eV_per_atom": -3.216, "band_gap_eV": 4.36, "least_direct_gap_eV": 4.38, "magnetic_order_without_4f_moments": "none"}, "structure": {"cell": {"a": 5.385, "c": 13.011}, "sites": [["Nd", "6a", 0, 0, 0.25], ["Al", "6b", 0, 0, 0], ["O", "18e", 0.4467, 0, 0.25]], "relaxed_in": "PBE", "starting_structure": "a calculated one from the Materials Project", "before_relaxation": {"space_group": "R-3c", "cell": {"a": 5.331, "c": 12.89}, "sites": [["Nd", "6a", 0, 0, 0.25], ["Al", "6b", 0, 0, 0], ["O", "18e", 0.4509, 0, 0.25]]}}, "notes_on_the_results": {"notes": ["Relaxed NdAlO₃: space group R-3c, 10 atoms in the primitive cell, 10.89 Å³ per atom, 6.69 g/cm³", "Neighbours: Nd has 12 O (3 at 2.41, 6 at 2.68 and 3 at 2.98 Å) [distorted NdO₁₂ cuboctahedron]. Al has 6 O at 1.92 Å [AlO₆ octahedron]. O has 2 Al at 1.92 Å (163° apart) and 4 Nd (1 at 2.41, 2 at 2.68 and 1 at 2.98 Å). The shortest Nd–Al distance is 3.25 Å, Nd–Nd 3.79 Å and Al–Al 3.79 Å.", "Formation energy: −3.216 eV per atom, from double hcp Nd (space group P6_3/mmc), fcc Al (space group Fm-3m) and O₂ molecules.", "Magnetism: no moments survive from a start with parallel spins. Nd's 4f moment is left out, since its 4f electrons are held in the core.", "Band gap (PBE): 4.36 eV, indirect, from the zone-boundary point k = (0, 0.5, 1) to Γ. The least direct gap is 4.38 eV, at Γ. Here k is in the reciprocal axes of the conventional cell."]}, "run_times": {"this_calculation": ["Our DFT code, PBE single point, 2 runs (10 atoms): 2 s (108 k-points, spin-polarised) and 2 s (7×7×7 k-mesh) on 4 vCPUs (AMD EPYC).", "Our DFT code, PBE relaxation (10 atoms, 108 k-points, 6 steps): 5 s on 4 vCPUs (AMD EPYC).", "Our DFT code, PBE single point with band energies, 2 runs (10 atoms, 108 k-points): 1 s (bands at 8 k-points) and 2 s (bands at 66 k-points) on 4 vCPUs (AMD EPYC).", "Together these used 48 vCPU-seconds."]}}